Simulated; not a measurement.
{"formula": "C10H6Br2Cl4CuN2", "space_group": "C2/c", "property": "effective masses", "method": {"name": "r²SCAN+rVV10 without spin–orbit coupling or phonons, as the bare bands' conductivity masses, averaged over each edge's carriers at 300 K", "program": "The DFT code and BoltzTraP2 26.3.1"}, "notes": ["A carrier's mass is the harmonic mean over directions.", "The distance to the next band is the least at one k-point, among the states within 0.1 eV of the edge.", "The masses are averaged over magnetic domains.", "The moments are held in their order, which a real crystal may have lost at 300 K. Another order, even of nearly the same energy, can halve or double a heavy mass.", "Values are capped at 50 mₑ. A heavier mass is only rough, and the interpolation's noise can make it far too light.", "The remaining notes are on the crystal's structure and ground state.", "r²SCAN binds monovalent Cu in halides too weakly against divalent Cu and the metal, by 0.3 to 0.5 eV for each Cu atom in our tests against measurement. So it makes the real CuCl, CuBr and CuI unstable, and halides with less Cu too stable.", "Without a U, the gap in r²SCAN+rVV10 of a compound with moments on an open d shell can be several times too narrow.", "r²SCAN+rVV10 can choose the wrong magnetic order, or give one to a crystal that really has none."], "caution": "Some of these results are doubtful; see the notes after them.", "structure": {"cell": {"a": 7.952, "b": 12.697, "c": 14.534, "beta": 91.54}, "sites": [["Cu", "4e", 0, 0.2034, 0.25], ["C", "8f", 0.0022, 0.2555, 0.9257], ["C", "8f", 0.059, 0.3156, 0.0786], ["C", "8f", 0.0682, 0.3317, 0.9845], ["C", "8f", 0.0728, 0.1677, 0.5361], ["C", "8f", 0.0814, 0.1581, 0.4416], ["N", "8f", 0.0142, 0.2313, 0.3849], ["H", "8f", 0.0098, 0.2652, 0.852], ["H", "8f", 0.1279, 0.4015, 0.9579], ["H", "8f", 0.1422, 0.0922, 0.4089], ["Br", "8f", 0.1588, 0.0598, 0.6134], ["Cl", "8f", 0.1424, 0.4075, 0.1536], ["Cl", "8f", 0.2374, 0.359, 0.7563]], "relaxed_in": "r²SCAN+rVV10", "starting_structure": "a measured one from the Crystallography Open Database"}, "values": {"electron_mass_mₑ": "over 50", "electron_masses_by_direction_mₑ": {"along b": 34, "at 24° from a": "over 50", "at 4° from [101]": "over 50"}, "electron_density_of_states_mass_mₑ": 12, "effective_density_of_conduction_states_at_300_K_per_cm3": 1.1e+21, "distance_to_the_next_conduction_band_of_its_spin_eV": 0.0, "hole_mass_mₑ": 11, "hole_masses_by_direction_mₑ": {"along a": 5.8, "along b": 13, "along c": "over 50"}, "hole_density_of_states_mass_mₑ": 8.0, "effective_density_of_valence_states_at_300_K_per_cm3": 5.6e+20, "distance_to_the_next_valence_band_of_its_spin_eV": 0.0}, "ground_state": {"method": "r²SCAN+rVV10", "program": "dft", "energy_above_hull_meV_per_atom": 255, "magnetic_order": "antiferromagnetic"}, "notes_on_the_results": {"notes": ["Electrons: 34.4 mₑ along b, 81 at 24° from a and 130 at 4° from [101], with a harmonic mean of 61. Their density-of-states mass, with all bands and valleys, is 12.1 mₑ. At the edge's own wavevector, the next band of its spin lies 0.02 eV higher. Among the states within 0.1 eV of the edge, that vertical distance falls to zero.", "Holes: 5.85 mₑ along a, 12.6 along b and 61 along c, with a harmonic mean of 11.3. Their density-of-states mass, with all bands and valleys, is 7.97 mₑ. At the edge's own wavevector, the next band of its spin lies 0.02 eV lower. Among the states within 0.1 eV of the edge, that vertical distance falls to zero.", "The gap of these bands, 1.38 eV, is well under HSE06's, 3.02, but HSE06 can overstate the gaps of such compounds, so either may be the nearer.", "The magnetic cell is twice as large as the crystal's primitive cell. That folds the bands, so the next band can be the same one, brought from another wavevector.", "The interpolation failed our checks on a uniform k-mesh of 48 points, so these masses are from one of 128, with any finer points near the band edges.", "The remaining notes are on the crystal's structure and ground state.", "The spins lie 7.5 Å or more apart and hardly couple, so they would be paramagnetic at all but the lowest temperatures."], "on_the_method": {"known_error": "We have no test on magnets or on crystals of molecules or on bands as narrow as its electrons' and holes', whose masses depend strongly on the functional, and whose real carriers often hop as small polarons."}}, "run_times": {"this_property": ["r²SCAN+rVV10 single point with band energies, 15 runs (100 atoms, 40 k-points, spin-polarised): from 2.9 min (bands at 68 k-points) to 12 min (bands at 160 k-points) on 16 vCPUs, summing to 96 min.", "BoltzTraP2, band interpolation and Boltzmann transport, 2 runs (100 atoms, 20 bands): 4 s (77 irreducible k-points) and 7 s (499 irreducible k-points) on 4 vCPUs (AMD EPYC).", "Together these used 26 vCPU-hours."]}}